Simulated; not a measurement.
{"formula": "MoTeSe", "space_group": "R3m", "property": "dielectric response", "method": {"name": "r²SCAN perturbation theory for the field, and r²SCAN+rVV10 finite displacements for the vibrations, at 0 K", "program": "dft", "known_error": "In our tests against measurements, in r²SCAN, electronic permittivities over 5, in transition metals' compounds, were typically 16% too high (12 crystals), and static ones under 20 in those compounds were 13% off (10, mostly measured at room temperature)."}, "notes": ["In our tests on crystals that have gaps under 1.5 eV and no Pb or Bi, the electronic permittivity was up to 40% off.", "The indices and the reflectance, at normal incidence, hold well below the gap and above the vibrations, and the polarisability is by Clausius and Mossotti's relation. A single permittivity is a mean over directions, and the single index and the reflectance follow from the mean electronic permittivity. The principal indices are listed lowest first, and the birefringence is their spread.", "Tensors have x along a and y in the plane of a and b, and a Born tensor is that of the atom at its site's listed position, with a row for each direction of the field.", "The listed frequencies are harmonic, at Γ and transverse, with each degenerate set given once. Stability away from Γ wasn't calculated.", "The static permittivity is for a cell that keeps its shape, so it leaves out any part from a piezoelectric strain.", "The values leave out spin–orbit coupling.", "The remaining notes are on the crystal's structure and ground state.", "Without spin–orbit coupling, a narrow gap in r²SCAN+rVV10 of a compound of Sb, Te, Hg or Tl can be too wide as well as too narrow."], "caution": "Some of these results are doubtful; see the notes after them.", "structure": {"cell": {"a": 3.426, "c": 20.419}, "sites": [["Mo", "3a", 0, 0, 0], ["Te", "3a", 0, 0, 0.2426], ["Se", "3a", 0, 0, 0.4117]], "relaxed_in": "r²SCAN+rVV10", "starting_structure": "a calculated one from the Open Quantum Materials Database"}, "values": {"static_permittivity": 15.4, "electronic_permittivity": 14.6, "ionic_permittivity": 0.86, "refractive_index": 3.82, "principal_refractive_indices": [2.812, 4.233, 4.233], "birefringence": 1.421, "reflectance_below_the_gap": 0.342, "electronic_polarisability_Å3_per_formula_unit": 13.5, "static_permittivity_tensor": [[19.1, 0, 0], [0, 19.1, 0], [0, 0, 8.08]], "electronic_permittivity_tensor": [[17.9, 0, 0], [0, 17.9, 0], [0, 0, 7.91]], "born_charges_e": [{"site": "Mo", "mean": -1.97, "tensor": [[-2.41, 0, 0], [0, -2.41, 0], [0, 0, -1.1]]}, {"site": "Te", "mean": 1.43, "tensor": [[1.7, 0, 0], [0, 1.7, 0], [0, 0, 0.88]]}, {"site": "Se", "mean": 0.54, "tensor": [[0.71, 0, 0], [0, 0.71, 0], [0, 0, 0.21]]}], "infrared_active_frequencies_cm-1": [140, 206, 263, 322], "permittivity_that_each_adds": [0.26, 0.02, 0.54, 0.03], "other_optical_frequencies_cm-1": [], "highest_polar_longitudinal_frequency_cm-1": 324}, "ground_state": {"method": "r²SCAN+rVV10", "program": "dft", "energy_above_hull_meV_per_atom": 27, "magnetic_order": "none"}, "notes_on_the_results": {"notes": ["The least direct gap is only 1.35 eV in r²SCAN+rVV10, whose gaps are usually too narrow, so the electronic permittivity and the figures that grow with it may be too large. In our tests r²SCAN's ε∞ was 7% above measurement in GaAs, but 29% in Cu₂O, whose band edge has d states.", "Of the 0.86 that the ions add to the mean permittivity, 0.54 comes from the vibration at 263 cm⁻¹ (kinetic energy 64% Mo and 28% Se) and 0.26 from that at 140 cm⁻¹ (50% Te and 45% Se). The polar vibrations' mean frequency, weighted by what each adds and taken over inverse squares, is 198 cm⁻¹.", "The lowest optical vibration's kinetic energy is 50% Te and 45% Se, and the highest one's 63% Mo and 31% Se."]}, "run_times": {"this_property": ["r²SCAN+rVV10 finite-difference Γ-point phonons with their ground state (3 atoms, 432 k-points): 16 s on 16 vCPUs (Intel Xeon).", "r²SCAN DFPT permittivity and Born charges with their ground state (3 atoms, 432 k-points, further k-points of its own for the field's response): 39 s on 4 vCPUs (Intel Xeon).", "Together these used 6.9 vCPU-minutes."]}}